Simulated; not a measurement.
{"film": "Mo", "face": "Mo(110)", "precursor": "MoO2(acac)2", "co_reactants": ["H2"], "abbreviations": {"Hacac": "acetylacetone (enol), C5H8O2", "acac": "acetylacetonate, C5H7O2"}, "about": "A calculated cycle of thermal atomic layer deposition (ALD), in growth on one face of the film itself, so it says nothing of nucleation on another material. Its values are calculated, and use a measurement only where they say so. The precursor and the process may never have been tried, and volatility wasn't calculated. * marks an adsorbed species, (g) a gas and (s) a solid. Formulas show which atoms are joined, and no multiple bonds.", "caveat": "In rev-vdW-DF2's tests of this slab with Cl, CO and an adatom, a finer k-mesh than the energies' moved an energy of adsorption by up to 0.03 eV (1.5%), a wider cell (where the site was the same) by 0.02 eV (0.8%), and more held layers by 0.02 eV (0.9%), where the percentages are of those energies' mean size.", "series": ["Thermal ALD on Mo(110) with H2, in which the metal's precursor changes", "Thermal ALD on Mo(110) from MoO2(acac)2, in which the co-reactant changes", "Thermal ALD from MoO2(acac)2 and H2, in which the film or its face changes"], "conditions": "MoO2(acac)2 at 10 Pa for 2 s, then H2 at 100 Pa for 10 s, each followed by 5 s in vacuum.", "method": {"slab": "The slab was cut from the crystal at rev-vdW-DF2's lattice (a = 3.149 Å), and is 6.7 Å thick, with its lowest 50% of atoms held.", "dft": "Plane-wave PAW DFT in our DFT code. Each adsorbed fragment and each step was calculated alone on a slab about 11 to 14 Å wide. Learned potentials proposed poses and paths, and rev-vdW-DF2 gave the structures and the adsorbates' harmonic vibrations. r²SCAN+rVV10, optB88-vdW and RPBE are single points on those. optB88-vdW is close kin to rev-vdW-DF2, so their agreement shows little. RPBE has no dispersion, and can leave a molecule unbound on those structures, which acts as a false barrier to its landing, so its kinetics means little for bulky precursors.", "network": "The steps were listed by rule: the loss of each ligand, the scissions of small fragments, chosen transfers of H and of ligands, and the ways to volatile products. A step outside that list may be faster. A metal complex or silane that any of our cycles doses is taken only in the pose in which it lands, even where a step makes it on the face. Some have a form that is lower by 0.2 to about 2 eV, so such a step can be far too slow. A larger ligand breaks down only by the one or two routes that a rough search with the learned potential PET-MAD found easiest, and takes H in one order. That choice matters: for one Ru precursor, adding other cycles' carbon fragments cut the growth 7 to 600 times, and the precursor's own deposition thousands of times.", "rates": "Harmonic transition-state theory, on the adsorbates' own modes less a saddle's lowest, with those under 50 cm⁻¹ raised to that, and ideal gases with their full entropy. There's no tunnelling, and equivalent paths count once. Diffusion and a molecule's landing in its adsorbed state are assumed to have no barrier. An atom joins or leaves a solid, with no barrier, as a bare adatom. On a flat face a lone one usually lies well above the solid, so the last ligand may leave more easily at a real step or island. A metal atom can also do so with one of the face's O, as at a kink, and in a further run with one halogen. Either can give etching, which may or may not be real. Where DFT's layers of a compound film's own elements, or of Al or Zn, gather into islands, atoms also pass straight between those and the solids, which can speed etching as well as growth, though a step's values are a lone adatom's. Other atoms first have to leave theirs.", "simulation": "Our own mean-field rate equations, with 15 sites a nm² and nothing fitted to measurements, ran from the clean face for up to 100 cycles. Residues can go on building up for thousands, so even a growth that isn't marked as still changing may later fall, or stop. By-products never return, one with a metal, Si or B but no C or H leaves no faster than its vapour pressure in that functional allows (where it isn't also a reactant, and the calculated solids and 100 Pa of O2 can make it up; RPBE's is often many powers of ten above the others', and can give false etching), and the face keeps its structure. In a cycle, residues stay on top and block the face, and a solid that their chemical potentials favour is only noted. The precursor was also run by itself, on the steps that all its cycles on this face share, and once more with its metal's carbides, nitrides, oxides and phosphides free to grow and one atomic layer of the film within reach. Any carbon of its own can also become graphite, with no barrier, in a third such run, and in no other. In those three its own O, and its N except on a nitride, are crowded as its other fragments are. No other solid has a surface of its own, so the model can miss the growth of an oxide that ends a real window. The cycles ended sooner only where they repeated exactly, or were very slow to integrate. Any others are marked as still changing if their deposit varied by over 5% plus 0.005 atoms a nm² in the last 30, unless they swing. A swing's mean can depend on the time steps. Bare foreign adatoms that are under 1e-20 a site name no solid, unless the face also holds islands of them, or bare carbon chains.", "crowding": "A fragment's binding weakens as in DFT's layers of it, or of one with the same two or more atoms other than H, and steeply beyond the densest, which a small cell can make too sharp for a large ligand. Any other, and NH3, is raised by the layer's spreading pressure times its van der Waals footprint, and if it's volatile by at most its binding. Any attraction in DFT's layers is left out, unless single atoms gather into islands. A gas with a calculated vapour pressure counts as volatile above 1e-4 Pa, a sharp switch that can itself start or stop the growth. Only this cycle's own layers lend their curves, so another cycle on this face may crowd the same fragment differently. A molecule that may lie on top of the layer takes almost no room, so one that evaporates slowly can pile up past a layer. A metal complex's saddle is raised as its reactants are, and any other by the mean of its two sides. There are no hydrogen bonds between unlike species, so NH3 and H2O are hindered too much. In 5678 of our rev-vdW-DF2 calculations of a fragment or a saddle in a layer of another, made after this rule was chosen, the mean rise was 0.52 eV, and 0.80 eV by this rule, whose mean error was 0.50 eV (77% of the rises' mean size). 40% of those layers were of O, CO, Cl or F, and 75% on pure metals. A full layer can jam, since a step's products need their whole size in it, which can give a false lack of growth. Growth can be very sensitive to those sizes: making one residue 7% smaller cut one cycle's a hundredfold, and giving fragments that differ only in H their own sizes, in place of one, moved some onsets by over 200 K, in several functionals alike. The model also assumes that H crowds only H, that bare metal atoms crowd only each other, that a co-reactant's own O, N, halogen, Si, B, Al or Zn species crowd only each other (but for O beside a halide or oxide precursor), and that all the rest crowd each other. In DFT's layers those groups do crowd each other. The assumption stands in for a real layer's defects and for reactions on top of it, so the groups' amounts can add up to more than a real face holds. One further run has a single group. Where a layer was calculated in two cells, and its lone fragment binds more strongly in the wider one than in the narrower, that gain is left out, as is any smaller repulsion."}, "checks_against_measurements": ["This model missed our pass mark against published processes (70% of each outcome right, and temperatures within 50 K, better than guessing their median and 75% in order). So did an earlier version, whose cases guided its changes. It ran at its own doses, on flat faces, and is fitted to no case, but wasn't built blind to any. Growth counted, self-limited or not, at any temperature that the paper tried, unless one foreign solid stayed favoured. The figures are rev-vdW-DF2's. Its new cases are too few for a pass. Of 6 processes that grew the metal, it grew it in 3, but all of those are just old cases with one more dose. In 6 that grew an oxide or a nitride, it grew no metal, but nothing else either. For 7 precursors, its temperatures of decomposition were a mean 219 K from the published ones (42% of the absolute temperature; +162 K with its sign), or 120 K (23%; +40 K) if their carbon can become graphite, against 85 K for guessing their median. Many of the published ones are only upper bounds, and one is disputed. On the old cases, which are no test of the changes, it grew the metal in 19 of the 24 that did (RPBE in 4, and rev-vdW-DF2 in 2 if every adsorbate crowds every other), and wrongly in 3 of the 11 that didn't. It was off by 78 K (16%; +58 K) in 18 lowest reported temperatures of growth, against 47 K for guessing, and by 267 K (50%; +255 K) in 8 of decomposition, or 126 K (24%; +37 K) with graphite, against 86 K. Temperatures outside 50 to 650 °C count as those ends, and without graphite 9 of the 15 precursors didn't decompose below 650 °C. Most of the processes that grew the metal burn the ligands of Ru, Rh or Ir, and none confirms the model's growth from a chloride, or of a silicide or an aluminide.", "Every one was too far uphill in every method, so the methods' spread doesn't show this error. VASP repeated three of them in all but RPBE, and was a further 0.05 to 0.36 eV uphill (2% to 13% of the error). In rev-vdW-DF2, 93 differences between them of over 0.3 eV (5.1 on average) were 15% off, and 95% had the right sign. So rev-vdW-DF2 missed our pass mark (0.5 eV and 15%). For 3 that burn two precursors' ligands, the mean absolute error was 5.53 eV (8.9% of the mean size) in rev-vdW-DF2, 4.46 (7.1%) in r²SCAN+rVV10, 5.67 (9.1%) in optB88-vdW and 4.88 (7.8%) in RPBE. So rev-vdW-DF2 missed our pass mark (the same).", "Against 15 barriers of small molecules on Ru, Rh, Ir and NiAl, derived from measurements (three are those of functionals that match molecular beams, one of them RPBE), the mean absolute error was 0.41 eV (46% of the mean size) in rev-vdW-DF2, 0.50 (55%) in r²SCAN+rVV10, 0.35 (39%) in optB88-vdW and 0.16 (18%) in RPBE. On average rev-vdW-DF2 put the 7 from the gas 0.56 eV (77%) too low, the 5 splittings on the surface 0.29 eV (31%) too low and the 3 recombinations 0.28 eV (22%) too high. In rev-vdW-DF2, 29 differences between them of over 0.2 eV (0.87 on average) were 58% off, and 86% had the right sign. So rev-vdW-DF2 missed our pass mark (0.2 eV and 25%, with differences under 50% off and 85% right in sign). RPBE met it. Trends between faces are barely tested. No measured case had a halogen, a precursor or a large ligand, or was on Mo or a silicide.", "Against 9 binding energies of H, O and small molecules on Ru, Rh and Ir, derived from measurements, the mean absolute error was 0.33 eV (29% of the mean size) in rev-vdW-DF2, 0.49 (43%) in r²SCAN+rVV10, 0.33 (29%) in optB88-vdW and 0.29 (25%) in RPBE. In rev-vdW-DF2, all of them were too strong. RPBE's error is mostly that of NH₃ and two alkanes, which it binds too weakly or not at all. In rev-vdW-DF2, 7 differences between them of over 0.2 eV (0.61 on average) were 25% off, and 100% had the right sign. So rev-vdW-DF2 missed our pass mark (0.2 eV and 25%, with differences under 50% off and 85% right in sign). Trends between faces are barely tested. No measured case had a halogen, a precursor or a large ligand, or was on Mo or a compound."], "this_network": {"fragments": 97, "steps": {"with a saddle": 176, "with no saddle on their lowest proposed path": 1, "with an estimated top": 8, "dropped, since a fragment of theirs falls apart by itself": 1}, "layers": 11}, "how_steps_are_given": "Each functional's list is the reaction energy and the barrier (electronic, in eV), and log10 of the rate constant per second at 200, 300 and 400 °C. All are for the bare face, and count from reactants that lie apart, so crowding changes them. A rate is the constant times each reactant's coverage, and a landing's is for one site at its dose's pressure. The bonds and the prefactor are rev-vdW-DF2's, and the prefactor goes with the electronic barrier at 300 °C. The lists of fastest steps rank only scissions, chosen transfers and desorption, and not additions or most other reverse steps, which may be faster.", "cycle": {"simulation": "rev-vdW-DF2's at 650 °C", "outcome": "self-limited growth, with solid MoC favoured", "its last cycle's balance for each Mo atom, to two figures, without traces but with side reactions, which an endless supply of gas can make huge": "MoO2(acac)2(g) → Mo(s) + 0.064 C2H4(g) + 1.9 C2H2(g) + 6 CO(g) + 4.9 H2(g) + 0.057 CH3(g)", "route": "One closed route along that cycle's net flows, for one unit of Mo. Others run beside it, so its net reaction needn't be the balance. On balance this route takes up no H2.", "net": {"reaction": "MoO2(acac)2(g) → Mo(s) + 2 C2H2(g) + 6 CO(g) + 5 H2(g)", "electronic energy, and free energy at 200, 300 and 400 °C with each gas at 1 bar, in eV": {"rev-vdW-DF2": [15.24, 5.29, 3.55, 1.81], "r²SCAN+rVV10": [16.47, 6.51, 4.78, 3.04], "optB88-vdW": [15.02, 5.06, 3.32, 1.58], "RPBE": [13.12, 3.16, 1.43, -0.31]}, "agreement": "The functionals agree on the sign at 300 °C, where they differ by up to 3.35 eV, or 102% of its mean size.", "by_other_methods": {"about": "Enthalpy at 298 K, partly from measurement. The gases and the solid's free atoms are in each method, in Gaussians, with rev-vdW-DF2's vibrations. The atoms condense by their elements' measured enthalpies of sublimation (CRC Handbook, 2000), and a compound forms from its elements in rev-vdW-DF2. It has no spin–orbit coupling, whose lowering of a heavy atom would put deposition further downhill. No rate or simulation uses it. Against the tabulated enthalpies of 12 reductions of gaseous halides and oxides by H₂, the mean absolute error was 0.46 eV (20% of the mean size) in ωB97M-V, 0.55 (23%) in ωB97M(2) and 0.35 (15%) in CCSD(T). So ωB97M-V missed our pass mark (0.5 eV and 15%). On the 26 reactions by which the slabs' methods were checked, the mean absolute error was 0.72 eV (21% of the mean size) in ωB97M-V, 0.85 (25%) in ωB97M(2) and 0.32 (9.4%) in CCSD(T). On the 3 that burn ligands, the mean absolute error was 1.68 eV (2.7% of the mean size) in ωB97M-V, 1.68 (2.7%) in ωB97M(2) and 0.32 (2.1%) in CCSD(T) (on the 1 that gave a value). No scored case had Rh or Ir.", "enthalpy_at_25_°C_eV": {"CCSD(T)": 10.32, "ωB97M-V": 10.43, "ωB97M(2)": 11.14}}}, "doses": [{"dose": "MoO2(acac)2", "sum": "MoO2(acac)2(g) → Mo(s) + 6 CO(g) + 7 H2(g) + 2 C2*", "steps": [{"step": "MoO2(acac)2(g) → MoO2(acac)2*", "rev-vdW-DF2": [-6.0, 0.0, 3.7, 3.6, 3.6], "r²SCAN+rVV10": [-6.67, 0.0, 3.7, 3.6, 3.6], "optB88-vdW": [-5.95, 0.0, 3.7, 3.6, 3.6], "RPBE": [-2.74, 0.0, 3.7, 3.6, 3.6]}, {"step": "MoO2(acac)2* → MoO2(CH3C(O)CC(CH3)O)(acac)* + H*", "rev-vdW-DF2": [7.8, 8.7, 9.3], "r²SCAN+rVV10": [-1.36, 0.68, 6.9, 7.9, 8.6], "optB88-vdW": [-0.97, 0.68, 6.9, 7.9, 8.7], "RPBE": [0.07, 0.7, 6.6, 7.7, 8.5], "bonds_at_the_saddle": "C–H 1.57 Å", "log10_prefactor": 13.9}, {"step": "MoO2(CH3C(O)CC(CH3)O)(acac)* → MoO2(acac)* + CH3C(O)CC(CH3)O*", "rev-vdW-DF2": [-0.93, 0.7, 6.0, 7.3, 8.3], "r²SCAN+rVV10": [-0.88, 0.92, 3.7, 5.4, 6.6], "optB88-vdW": [-0.82, 0.63, 6.7, 7.9, 8.8], "RPBE": [-1.14, 0.24, 10.9, 11.4, 11.7], "bonds_at_the_saddle": "Mo–O 3.18 Å", "log10_prefactor": 13.5}, {"step": "MoO2(acac)* → MoO(acac)* + O*", "rev-vdW-DF2": [-0.91, 0.22, 10.4, 10.9, 11.3], "r²SCAN+rVV10": [-0.95, 0.3, 9.6, 10.2, 10.7], "optB88-vdW": [-1.0, 0.12, 11.5, 11.8, 12.0], "RPBE": [-1.32, 0.0, 13.0, 13.1, 13.1], "bonds_at_the_saddle": "Mo–O 2.63 Å", "log10_prefactor": 12.9}, {"step": "MoO(acac)* → MoO* + acac*", "rev-vdW-DF2": [0.57, 0.98, 2.5, 4.3, 5.6], "r²SCAN+rVV10": [0.58, 1.04, 1.8, 3.7, 5.1], "optB88-vdW": [0.51, 0.91, 3.1, 4.8, 6.0], "RPBE": [0.62, 1.09, 1.2, 3.3, 4.7], "bonds_at_the_saddle": "Mo–O 2.86 Å", "log10_prefactor": 12.9}, {"step": "acac* → CH3C(O)CC(CH3)O* + H*", "rev-vdW-DF2": [-0.52, 0.48, 9.3, 10.0, 10.5], "r²SCAN+rVV10": [-0.54, 0.42, 10.0, 10.6, 11.0], "optB88-vdW": [-0.47, 0.6, 8.1, 9.0, 9.6], "RPBE": [-0.58, 0.58, 8.3, 9.2, 9.8], "bonds_at_the_saddle": "C–H 1.56 Å", "log10_prefactor": 14.3}, {"step": "CH3C(O)CC(CH3)O* → CH3C(O)CC(CH2)O* + H*", "times": "2", "rev-vdW-DF2": [0.65, 6.6, 7.6, 8.3], "r²SCAN+rVV10": [-0.31, 0.61, 7.1, 8.0, 8.6], "optB88-vdW": [-0.15, 0.73, 5.9, 7.0, 7.8], "RPBE": [0.01, 0.84, 4.6, 6.0, 6.9], "bonds_at_the_saddle": "C–H 1.45 Å", "log10_prefactor": 13.4}, {"step": "CH3C(O)CC(CH2)O* → CH3C(O)CC(CH)O* + H*", "times": "2", "rev-vdW-DF2": [-0.21, 0.84, 5.2, 6.5, 7.4], "r²SCAN+rVV10": [-0.36, 0.84, 5.3, 6.5, 7.4], "optB88-vdW": [-0.07, 0.99, 3.6, 5.2, 6.3], "RPBE": [0.0, 0.99, 3.6, 5.2, 6.3], "bonds_at_the_saddle": "C–H 1.62 Å", "log10_prefactor": 13.9}, {"step": "CH3C(O)CC(CH)O* → CH2C(O)CC(CH)O* + H*", "times": "2", "rev-vdW-DF2": [0.01, 0.87, 5.1, 6.4, 7.4], "r²SCAN+rVV10": [-0.07, 0.91, 4.7, 6.1, 7.1], "optB88-vdW": [0.07, 0.96, 4.2, 5.7, 6.7], "RPBE": [0.18, 1.0, 3.7, 5.3, 6.4], "bonds_at_the_saddle": "C–H 1.51 Å", "log10_prefactor": 14.1}, {"step": "CH2C(O)CC(CH)O* → CH2C(O)CC(C)O* + H*", "times": "2", "rev-vdW-DF2": [-0.36, 5.1, 6.4, 7.3], "r²SCAN+rVV10": [-0.43, 0.86, 4.4, 5.8, 6.9], "optB88-vdW": [-0.36, 0.82, 4.8, 6.2, 7.1], "RPBE": [-0.34, 0.81, 4.9, 6.3, 7.2], "bonds_at_the_saddle": "C–H 1.52 Å", "log10_prefactor": 13.4}, {"step": "CH2C(O)CC(C)O* → CH2C(C)O* + CCO*", "times": "2", "rev-vdW-DF2": [-0.4, 0.64, 7.0, 8.2, 9.1], "r²SCAN+rVV10": [-0.35, 0.83, 5.0, 6.5, 7.6], "optB88-vdW": [-0.44, 7.6, 8.7, 9.5], "RPBE": [-0.71, 0.3, 10.7, 11.2, 11.7], "bonds_at_the_saddle": "C–C 1.93 Å", "log10_prefactor": 13.8}, {"step": "CH2C(C)O* → CHC(C)O* + H*", "times": "2", "rev-vdW-DF2": [0.09, 1.0, 4.0, 5.5, 6.7], "r²SCAN+rVV10": [0.02, 1.05, 3.5, 5.2, 6.3], "optB88-vdW": [0.2, 1.1, 2.9, 4.6, 5.9], "RPBE": [0.22, 1.14, 2.5, 4.4, 5.6], "bonds_at_the_saddle": "C–H 1.67 Å", "log10_prefactor": 14.4}, {"step": "CHC(C)O* → CCO* + CH*", "times": "2", "rev-vdW-DF2": [-0.78, 0.52, 7.9, 8.9, 9.5], "r²SCAN+rVV10": [-0.86, 0.51, 8.0, 8.9, 9.6], "optB88-vdW": [-0.8, 0.52, 7.9, 8.8, 9.5], "RPBE": [-0.98, 0.49, 8.2, 9.1, 9.7], "bonds_at_the_saddle": "C–C 1.98 Å", "log10_prefactor": 13.4}, {"step": "CCO* → CO* + C*", "times": "4", "rev-vdW-DF2": [-0.3, 0.84, 4.9, 6.4, 7.5], "r²SCAN+rVV10": [-0.37, 0.89, 4.4, 6.1, 7.2], "optB88-vdW": [-0.3, 5.4, 6.9, 7.9], "RPBE": [-0.23, 0.64, 7.0, 8.2, 9.1], "bonds_at_the_saddle": "C–C 1.78 Å", "log10_prefactor": 13.9}, {"step": "MoO* → Mo(s) + O*, as at a kink, with no saddle by assumption", "reaction_energy_eV": {"rev-vdW-DF2": -1.58, "r²SCAN+rVV10": -1.63, "optB88-vdW": -1.51, "RPBE": -1.52}}, {"step": "CH* → C* + H*", "times": "2", "rev-vdW-DF2": [-0.01, 1.11, 2.3, 4.2, 5.5], "r²SCAN+rVV10": [-0.03, 1.18, 1.5, 3.5, 4.9], "optB88-vdW": [0.04, 1.17, 1.6, 3.6, 5.0], "RPBE": [0.16, 1.24, 0.9, 3.0, 4.5], "bonds_at_the_saddle": "C–H 1.53 Å", "log10_prefactor": 13.9}, {"step": "2 C* → C2*", "times": "2", "rev-vdW-DF2": [-0.13, 1.65, -4.3, -1.3, 0.9], "r²SCAN+rVV10": [-0.1, 1.72, -5.0, -1.9, 0.4], "optB88-vdW": [-0.21, -3.5, -0.6, 1.4], "RPBE": [-0.35, 1.39, -1.5, 1.1, 2.8], "bonds_at_the_saddle": "C–C 2.06 Å", "log10_prefactor": 13.2}, {"step": "C* + O* → CO*", "times": "2", "rev-vdW-DF2": [1.73, 2.56, -13.8, -9.0, -5.7], "r²SCAN+rVV10": [1.88, 2.79, -16.1, -11.0, -7.4], "optB88-vdW": [1.71, 2.54, -13.5, -8.8, -5.5], "RPBE": [1.4, 2.42, -12.3, -7.8, -4.7], "bonds_at_the_saddle": "C–O 1.88 Å", "log10_prefactor": 13.5}, {"step": "CO* → CO(g)", "times": "6", "rev-vdW-DF2": [1.97, 1.97, -4.7, -1.1, 1.4], "r²SCAN+rVV10": [2.17, 2.17, -6.7, -2.8, -0.1], "optB88-vdW": [1.91, 1.91, -4.0, -0.5, 1.8], "RPBE": [1.45, 1.45, 0.9, 3.5, 5.3], "log10_prefactor": 16.2}, {"step": "2 H* → H2*, with no saddle by assumption", "times": "7", "note": "Many starts of H2* fell apart as they relaxed on the learned potential PET-MAD, so the simulation lets it split and rejoin with no saddle, beside any path that has one. DFT didn't test that.", "reaction_energy_eV": {"rev-vdW-DF2": 1.01, "r²SCAN+rVV10": 1.13, "optB88-vdW": 0.99, "RPBE": 0.95}}, {"step": "H2* → H2(g)", "times": "7", "rev-vdW-DF2": [0.4, 0.4, 10.5, 11.1, 11.6], "r²SCAN+rVV10": [0.49, 0.49, 9.5, 10.3, 10.9], "optB88-vdW": [0.35, 0.35, 11.0, 11.6, 11.9], "RPBE": [0.21, 0.21, 12.6, 12.8, 13.0], "log10_prefactor": 14.7}]}, {"dose": "H2", "sum": "2 H2(g) + 2 C2* → 2 C2H2(g)", "steps": [{"step": "H2(g) → H2*", "times": "2", "rev-vdW-DF2": [-0.4, 0.0, 5.8, 5.7, 5.7], "r²SCAN+rVV10": [-0.49, 0.0, 5.8, 5.7, 5.7], "optB88-vdW": [-0.35, 0.0, 5.8, 5.7, 5.7], "RPBE": [-0.21, 0.0, 5.8, 5.7, 5.7]}, {"step": "H2* → 2 H*, with no saddle by assumption", "times": "2", "note": "Many starts of H2* fell apart as they relaxed on the learned potential PET-MAD, so the simulation lets it split and rejoin with no saddle, beside any path that has one. DFT didn't test that.", "reaction_energy_eV": {"rev-vdW-DF2": -1.01, "r²SCAN+rVV10": -1.13, "optB88-vdW": -0.99, "RPBE": -0.95}}, {"step": "C2* + H* → CHC*", "times": "2", "rev-vdW-DF2": [0.15, 1.15, 1.3, 3.4, 4.9], "r²SCAN+rVV10": [0.21, 1.24, 0.4, 2.6, 4.2], "optB88-vdW": [0.14, 1.19, 0.9, 3.0, 4.6], "RPBE": [0.1, 1.15, 1.3, 3.4, 4.9], "bonds_at_the_saddle": "C–H 1.39 Å", "log10_prefactor": 13.5}, {"step": "CHC* + H* → C2H2*", "times": "2", "rev-vdW-DF2": [0.03, 1.1, 2.0, 4.1, 5.5], "r²SCAN+rVV10": [0.08, 1.2, 1.0, 3.2, 4.8], "optB88-vdW": [0.01, 1.11, 1.9, 4.0, 5.4], "RPBE": [-0.01, 1.1, 2.0, 4.1, 5.5], "bonds_at_the_saddle": "C–H 1.69 Å", "log10_prefactor": 13.8}, {"step": "C2H2* → C2H2(g)", "times": "2", "rev-vdW-DF2": [4.13, 4.13, -26.5, -18.9, -13.6], "r²SCAN+rVV10": [4.46, 4.46, -30.1, -21.9, -16.1], "optB88-vdW": [3.98, 3.98, -24.9, -17.6, -12.5], "RPBE": [3.41, 3.41, -18.9, -12.6, -8.2], "log10_prefactor": 17.4}]}]}, "competing_reactions": {"fastest_steps_of_each_reactant_and_ligand": {"MoO2(acac)2*": [{"step": "MoO2(acac)2* → MoO2(acac)* + acac*", "rev-vdW-DF2": [0.04, 12.0, 12.1, 12.2], "r²SCAN+rVV10": [-1.7, 0.09, 11.5, 11.7, 11.8], "optB88-vdW": [-1.32, 0.04, 12.1, 12.2, 12.3], "RPBE": [-0.49, 0.23, 10.1, 10.5, 10.8], "bonds_at_the_saddle": "Mo–O 2.63 Å", "log10_prefactor": 12.5}, {"step": "MoO2(acac)2* → MoO(acac)2* + O*", "rev-vdW-DF2": [10.6, 10.9, 11.2], "r²SCAN+rVV10": [-1.76, 0.24, 10.1, 10.5, 10.8], "optB88-vdW": [-1.47, 0.2, 10.5, 10.8, 11.1], "RPBE": [-0.64, 0.46, 7.7, 8.5, 9.1], "bonds_at_the_saddle": "Mo–O 2.32 Å", "log10_prefactor": 12.6}, {"step": "MoO2(acac)2* → MoO2(CH3C(O)CC(CH3)O)(acac)* + H*", "values": "as above"}, {"step": "MoO2(acac)2* → MoO2(acac)2(g)", "rev-vdW-DF2": [6.0, 6.0, -42.7, -31.5, -23.7], "r²SCAN+rVV10": [6.67, 6.67, -49.8, -37.4, -28.7], "optB88-vdW": [5.95, 5.95, -42.2, -31.1, -23.3], "RPBE": [2.74, 2.74, -8.0, -2.9, 0.7], "log10_prefactor": 21.3}], "H2*": [{"step": "H2* → 2 H*", "rev-vdW-DF2": [-1.01, 0.07, 12.9, 12.9, 13.0], "r²SCAN+rVV10": [-1.13, 0.05, 13.0, 13.1, 13.1], "optB88-vdW": [-0.99, 0.09, 12.7, 12.8, 12.8], "RPBE": [-0.95, 0.07, 12.9, 12.9, 12.9], "bonds_at_the_saddle": "H–H 1.02 Å", "log10_prefactor": 13.5}, {"step": "H2* → H2(g)", "values": "as above"}], "acac*": [{"step": "acac* → CH3CCHC(CH3)O* + O*", "rev-vdW-DF2": [-1.75, 0.35, 10.2, 10.7, 11.1], "r²SCAN+rVV10": [-1.87, 0.32, 10.5, 11.0, 11.3], "optB88-vdW": [-1.69, 0.42, 9.4, 10.1, 10.6], "RPBE": [0.46, 9.0, 9.7, 10.2], "bonds_at_the_saddle": "C–O 1.85 Å", "log10_prefactor": 13.8}, {"step": "acac* → CH3C(O)CC(CH3)O* + H*", "values": "as above"}, {"step": "acac* → CH3C(CH)O* + CH3CO*", "rev-vdW-DF2": [-0.4, 0.47, 8.3, 9.2, 9.8], "r²SCAN+rVV10": [-0.48, 0.45, 8.5, 9.3, 9.8], "optB88-vdW": [-0.31, 0.49, 8.1, 9.0, 9.6], "RPBE": [-0.47, 0.41, 8.9, 9.7, 10.2], "bonds_at_the_saddle": "C–C 1.96 Å", "log10_prefactor": 13.3}]}, "the_precursor_alone": {"about": "One dose and purge of the precursor on the clean face at 400 °C, in rev-vdW-DF2's simulation.", "gases_given_off_less_taken_up_per_nm2": {"H2(g)": 6.5, "MoO2(acac)2(g)": -0.93, "CO(g)": 0.32}, "left_on_each_nm2": {"O*": 5.2, "C2*": 4.1, "C*": 0.69}, "one_of_its_routes": "MoO2(acac)2(g) → Mo(s) + 7 H2(g) + 5 C2* + 6 O*", "steps": [{"step": "MoO2(acac)2(g) → MoO2(acac)2*", "values": "as above"}, {"step": "MoO2(acac)2* → MoO2(acac)* + acac*", "values": "as above"}, {"step": "MoO2(acac)* → MoO(acac)* + O*", "values": "as above"}, {"step": "MoO(acac)* → MoO* + acac*", "values": "as above"}, {"step": "acac* → CH3C(O)CC(CH3)O* + H*", "times": "2", "values": "as above"}, {"step": "CH3C(O)CC(CH3)O* → CH3CCC(CH3)O* + O*", "times": "2", "rev-vdW-DF2": [-1.7, 0.3, 9.8, 10.3, 10.7], "r²SCAN+rVV10": [-1.89, 0.22, 10.7, 11.1, 11.3], "optB88-vdW": [0.32, 9.7, 10.2, 10.6], "RPBE": [-1.64, 0.47, 8.0, 8.9, 9.4], "bonds_at_the_saddle": "C–O 1.88 Å", "log10_prefactor": 13.0}, {"step": "CH3CCC(CH3)O* → CH3CCCCH3* + O*", "times": "2", "rev-vdW-DF2": [-1.42, 0.23, 10.9, 11.2, 11.5], "r²SCAN+rVV10": [-1.5, 0.27, 10.5, 11.0, 11.3], "optB88-vdW": [-1.4, 0.22, 11.0, 11.3, 11.6], "RPBE": [-1.36, 0.24, 10.8, 11.2, 11.5], "bonds_at_the_saddle": "C–O 1.80 Å", "log10_prefactor": 13.3}, {"step": "CH3CCCCH3* → CH3CCCCH2* + H*", "times": "2", "rev-vdW-DF2": [-0.1, 0.6, 7.8, 8.7, 9.3], "r²SCAN+rVV10": [-0.15, 0.62, 7.5, 8.5, 9.1], "optB88-vdW": [-0.08, 0.67, 7.0, 8.0, 8.8], "RPBE": [-0.01, 0.68, 6.9, 8.0, 8.7], "bonds_at_the_saddle": "C–H 1.60 Å", "log10_prefactor": 13.9}, {"step": "CH3CCCCH2* → CH3CCCCH* + H*", "times": "2", "rev-vdW-DF2": [-0.72, 0.41, 9.8, 10.4, 10.7], "r²SCAN+rVV10": [-0.86, 0.34, 10.6, 11.0, 11.2], "optB88-vdW": [-0.63, 0.53, 8.5, 9.3, 9.8], "RPBE": [-0.56, 0.56, 8.2, 9.0, 9.6], "bonds_at_the_saddle": "C–H 1.46 Å", "log10_prefactor": 13.9}, {"step": "CH3CCCCH* → CH2CCCCH* + H*", "times": "2", "rev-vdW-DF2": [0.05, 0.62, 7.6, 8.5, 9.2], "r²SCAN+rVV10": [0.02, 0.64, 7.3, 8.3, 9.0], "optB88-vdW": [0.07, 0.69, 6.9, 7.9, 8.7], "RPBE": [0.15, 0.73, 6.5, 7.6, 8.4], "bonds_at_the_saddle": "C–H 1.58 Å", "log10_prefactor": 14.0}, {"step": "CH2CCCCH* → CHCCCCH* + H*", "times": "2", "rev-vdW-DF2": [-0.5, 0.52, 8.6, 9.3, 9.8], "r²SCAN+rVV10": [-0.64, 0.45, 9.3, 9.9, 10.3], "optB88-vdW": [-0.39, 0.67, 7.0, 8.0, 8.7], "RPBE": [-0.34, 0.69, 6.8, 7.8, 8.5], "bonds_at_the_saddle": "C–H 1.46 Å", "log10_prefactor": 13.8}, {"step": "CHCCCCH* → CHCCC* + CH*", "times": "2", "rev-vdW-DF2": [-0.7, 0.53, 8.0, 9.0, 9.6], "r²SCAN+rVV10": [-0.81, 0.53, 8.1, 9.0, 9.7], "optB88-vdW": [-0.76, 0.51, 8.2, 9.1, 9.7], "RPBE": [-0.75, 0.52, 8.1, 9.0, 9.7], "bonds_at_the_saddle": "C–C 1.97 Å", "log10_prefactor": 13.6}, {"step": "CHCCC* → CHC* + C2*", "times": "2", "rev-vdW-DF2": [-0.93, 0.56, 7.3, 8.3, 9.0], "r²SCAN+rVV10": [-1.02, 0.61, 6.8, 7.9, 8.7], "optB88-vdW": [-0.99, 0.56, 7.4, 8.4, 9.1], "RPBE": [-0.98, 0.57, 7.2, 8.2, 9.0], "bonds_at_the_saddle": "C–C 1.91 Å", "log10_prefactor": 13.3}, {"step": "CHC* → C2* + H*", "times": "2", "rev-vdW-DF2": [-0.15, 1.0, 3.8, 5.5, 6.6], "r²SCAN+rVV10": [-0.21, 1.02, 3.6, 5.3, 6.5], "optB88-vdW": [-0.14, 1.05, 3.3, 5.1, 6.3], "RPBE": [-0.1, 1.05, 3.3, 5.0, 6.3], "bonds_at_the_saddle": "C–H 1.39 Å", "log10_prefactor": 14.3}, {"step": "MoO* → Mo(s) + O*, as at a kink, with no saddle by assumption", "values": "as above"}, {"step": "CH* → C* + H*", "times": "2", "values": "as above"}, {"step": "2 C* → C2*", "values": "as above"}, {"step": "2 H* → H2*, with no saddle by assumption", "times": "7", "values": "as above"}, {"step": "H2* → H2(g)", "times": "7", "values": "as above"}]}, "by_thermodynamics": {"about": "Each reactant's most favourable overall reaction by itself or with the film, whatever its rate, among the calculated solids and this network's gases, by rev-vdW-DF2's free energy at 300 °C.", "MoO2(acac)2": {"reaction": "22 Mo(s) + MoO2(acac)2(g) → 10 Mo2C(s) + 3 MoO2(s) + 7 H2(g)", "electronic energy, and free energy at 200, 300 and 400 °C with each gas at 1 bar, in eV": {"rev-vdW-DF2": [-9.83, -14.19, -14.71, -15.26], "r²SCAN+rVV10": [-9.15, -13.51, -14.02, -14.58], "optB88-vdW": [-9.86, -14.22, -14.74, -15.29], "RPBE": [-4.79, -9.15, -9.66, -10.22]}, "agreement": "The functionals agree on the sign at 300 °C, where they differ by up to 5.08 eV, or 38% of its mean size."}, "H2": "none"}, "decomposition_in_the_gas": {"method": "Single points in Gaussian bases in our DFT code, on PBE0-D3(BJ) structures, for the single steps that a search with the learned potential OrbMol-v2 found likeliest. Saddles have transition-state theory's rates, and bonds that break without one a ceiling, from rejoining at every collision. The rates are for 10 Pa of the vapour in 100 Pa of N2, and are forward ones alone, so less is lost where the products rejoin. Surfaces, chains and routes of several steps aren't counted, and can be far faster. Against 5 measured rates of silanes' and aluminium alkyls' eliminations at high pressure, the rates were off by a mean factor of 18.1 in ωB97M-V, 19.8 in PBE0-D3(BJ) and 86.0 in r²SCAN-D4. As free-energy barriers, in ωB97M-V, 8 differences between them of over 0.2 eV (0.68 on average) were 29% off, and 100% had the right sign. So ωB97M-V missed our pass mark (tenfold, with differences under 50% off and 85% right in sign). No transition metal's rate was checked, nor the slowing at low pressure. These rates aren't in the simulation.", "MoO2(acac)2": {"fastest_at_400_°C": "MoO2(acac)2 → MoO2(CH3C(O)CHC(CH2)O) + Hacac", "log10 of the calculated channels' forward rate per second at 200, 300 and 400 °C": {"ωB97M-V": [-7.6, -4.1, -1.4], "PBE0-D3(BJ)": [-6.2, -2.9, -0.6], "r²SCAN-D4": [-5.9, -2.7, -0.4], "ωB97M(2)": [-8.1, -4.5, -2.0], "CCSD(T)": [-8.0, -4.4, -1.9]}}, "H2": {"fastest_at_400_°C": "H2 → 2 H", "log10 of a ceiling on the calculated channels' forward rate per second at 200, 300 and 400 °C": {"ωB97M-V": [-39.8, -31.6, -25.8], "PBE0-D3(BJ)": [-38.0, -30.1, -24.5], "r²SCAN-D4": [-39.4, -31.3, -25.6], "ωB97M(2)": [-39.8, -31.6, -25.8], "CCSD(T)": [-40.2, -31.9, -26.1]}}}}, "simulated_growth": {"about": "Simulated every 25 °C. Growth is the metal's atoms a nm² in the last cycle, and counts from 0.15. It's unlimited, as in chemical vapour deposition, if it's over 30 or if a dose of the precursor by itself still deposits over a quarter as much after 200 to 1,900 s of it, on the shared steps, which lack any traps or routes that this cycle's add. That deposit may then still be changing, by tenfold or more. What one reactant deposits otherwise is named at about that share, and etching is a net loss of the metal. Such rates assume an endless supply of gas. Self-limited growth needn't be saturated, since the cycle may clear the residues that stop a reactant by itself. A window is where growth is self-limited, the metal's share of the deposit is within 9 at.% of the film's, the precursor doesn't go on depositing with its residues, and no foreign solid is named. One is named only if it's favoured at the end of every dose (in unlimited growth, of the precursor's), among the elements and the incomplete set of compounds, nearly all binary, that were calculated. The face also has to hold over one atom a nm² of each of its foreign elements, even if only in whole ligands, so a solid may be favoured within a window too. Of several, the one that gains most for each of its atoms is named, though another may be more stable. All four functionals put every checked deposition from a halide, a carbonyl or RuO4 too far uphill, by about half of its enthalpy's mean size, so a lack of growth, or etching, may be false even where they agree.", "doubt": "The precursor's carbon has no sink in the model's main runs, so any that stays shuts the face, and limits the growth by assumption. A lack of deposition by the precursor alone, or a window's upper end, is therefore no sign that it's stable. In the other limit, if its carbon can also become graphite with no barrier, which may be too easy, the precursor alone first goes on depositing at 625 °C in rev-vdW-DF2. Only bare C atoms and chains become graphite, so any other fragments can jam the face, and delay that by over 100 K.", "rev-vdW-DF2": {"outcomes": {"50 to 100 °C": "no growth of Mo, with solid C favoured", "125 to 625 °C": "no growth of Mo, with solid MoC favoured", "650 °C": "self-limited growth, with solid MoC favoured"}, "°C": [100, 150, 200, 250, 300, 350, 400], "Mo in a cycle": [0, 0, 0, 0, 0, 0, 0.0083], "Mo from the precursor alone, with no sink for its carbon": [0, 0, 0, 0, 0, 0, 0], "C left in broken ligands by its first dose": [5.0, 6.1, 9.4, 9.3, 9.2, 9.0, 9.0], "at_400_°C_where_the_cycles_give_no_growth": {"left_on_each_nm2": {"O*": 5.7, "C2*": 3.9, "C*": 0.69}, "most_limiting_step": "C* + O* → CO*, in the dose and purge of H2. Its barrier on the bare face is 2.56 eV. Made ten times faster both ways, it raises the growth a few cycles later from 0.0083 to 0.016, the most of 29 tried that pile up no residue. Over the last 20 of 200 more cycles the mean growth is 0.014 with that haste, and 0.0083 without."}}, "r²SCAN+rVV10": {"outcomes": {"50 to 100 °C": "no growth of Mo, with solid C favoured", "125 to 650 °C": "no growth of Mo, with solid MoC favoured"}, "°C": [100, 150, 200, 250, 300, 350, 400], "Mo in a cycle": [0, 0, 0, 0, 0, 0, 0.0058], "Mo from the precursor alone, with no sink for its carbon": [0, 0, 0, 0, 0, 0, 0], "Mo from the precursor alone, if its residues can form solids, and its carbon graphite, with no barrier": [0, 0.014, 0.014, 0, 0, 0, 0], "C left in broken ligands by its first dose": [5.1, 5.8, 9.4, 9.3, 9.3, 9.1, 9.0], "at_400_°C_where_the_cycles_give_no_growth": {"left_on_each_nm2": {"O*": 8.5, "C2*": 2.7, "C*": 0.33}, "most_limiting_step": "The face is still slowly filling with O, of which the doses remove less than they bring."}}, "optB88-vdW": {"outcomes": {"50 to 125 °C": "no growth of Mo, with solid C favoured", "150 to 175 °C": "no growth of Mo, with solid MoC favoured", "200 to 575 °C": "no growth of Mo, with solid C favoured", "600 °C": "self-limited growth, with solid C favoured", "625 to 650 °C": "self-limited growth, with solid MoC favoured"}, "°C": [100, 150, 200, 250, 300, 350, 400], "Mo in a cycle": [0, 0, 0, 0, 0, 0, 0.0065], "Mo from the precursor alone, with no sink for its carbon": [0, 0, 0, 0, 0, 0, 0], "Mo from the precursor alone, if its residues can form solids, and its carbon graphite, with no barrier": [0, 0.0066, 0, 0, 0, 0], "C left in broken ligands by its first dose": [5.7, 9.7, 9.6, 9.3, 9.1, 8.8, 8.9], "at_400_°C_where_the_cycles_give_no_growth": {"left_on_each_nm2": {"O*": 4.9, "C2*": 4.1, "C*": 0.88}}}, "RPBE": {"outcomes": {"50 to 150 °C": "no growth of Mo, with solid C favoured", "175 °C": "no growth of Mo, with solid Mo2C favoured", "200 °C": "no growth of Mo, with solid C favoured", "225 to 650 °C": "no growth of Mo, with solid Mo2C favoured"}, "°C": [100, 150, 200, 250, 300, 350, 400], "Mo in a cycle": [0, 0, 0, 0, 0, 0, 0], "Mo from the precursor alone, with no sink for its carbon": [0, 0, 0, 0, 0, 0, 0], "Mo from the precursor alone, if its residues can form solids, and its carbon graphite, with no barrier": [0, 0, 0, 0, 0, 0, 0], "still_changing_in_the_last_cycle": "525 °C", "C left in broken ligands by its first dose": [5.4, 7.1, 6.7, 5.6, 4.7, 4.5, 4.4], "at_400_°C_where_the_cycles_give_no_growth": {"left_on_each_nm2": {"O*": 2.9, "C2*": 2.2, "C*": 0.41}}}, "rev-vdW-DF2, if every adsorbate crowds every other": {"50 °C": "no growth of Mo, with solid C favoured", "75 °C": "no growth of Mo, with solid MoC favoured", "100 °C": "no growth of Mo, with solid C favoured", "125 to 175 °C": "no growth of Mo, with solid MoC favoured", "200 °C": "no growth of Mo, with solid C favoured", "225 to 650 °C": "no growth of Mo, with solid MoC favoured"}}, "one_simulated_cycle": {"about": "Cycle 4 of rev-vdW-DF2's simulation at 650 °C, on each nm². Only the largest amounts are given.", "doses": [{"dose": "MoO2(acac)2", "gases_given_off_less_taken_up": {"H2(g)": 1.1, "CO(g)": 0.93, "MoO2(acac)2(g)": -0.15}, "left_after_its_purge": {"C2*": 6.1, "C*": 1.7}}, {"dose": "H2", "gases_given_off_less_taken_up": {"H2(g)": -0.33, "C2H2(g)": 0.3, "C2H4(g)": 0.01, "CH3(g)": 0.0088}, "left_after_its_purge": {"C2*": 5.4, "C*": 2.4}}]}, "simulated_window_up_to_400_°C": {"rev-vdW-DF2": "none", "r²SCAN+rVV10": "none", "optB88-vdW": "none", "RPBE": "none", "agreement": "No functional has one.", "rev-vdW-DF2, if every adsorbate crowds every other": "none"}}